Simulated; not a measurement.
{"formula": "CoIrAs6", "space_group": "C2/m", "property": "band gap", "method": {"name": "HSE06, without phonons or spin–orbit coupling, but for the values that name the coupling", "program": "dft", "known_error": "In our tests on eight compounds of Cr, Fe, Co or Ni without moments, HSE06's gap was always wider than the measured one, by 0.5 to 2.3 eV, about as much as it lay above plain r²SCAN's."}, "notes": ["If this gap lies between the filled and the empty d levels of Co, HSE06 may overstate it, since in pyrite it sets such levels over 1 eV farther apart than GW does (Zhang and Jiang, 2021, Front. Chem. 9, 747972).", "The change that spin–orbit coupling makes to the gap is from HSE06 made self-consistent with it.", "The remaining notes are on the crystal's structure and ground state.", "r²SCAN puts the magnetic metals Cr, Fe and Co too low in energy beside many of their compounds, so one that has been made can seem unstable, most of all where that element is among its competing phases."], "caution": "Some of these results are doubtful; see the notes after them.", "structure": {"cell": {"a": 11.773, "b": 8.372, "c": 8.364, "beta": 134.69}, "sites": [["Co", "4e", 0.25, 0.25, 0], ["Ir", "4f", 0.25, 0.25, 0.5], ["As", "4i", 0.144, 0, 0.2938], ["As", "4i", 0.1508, 0, 0.9916], ["As", "8j", 0.0076, 0.3451, 0.6552], ["As", "8j", 0.1549, 0.3523, 0.1481]], "relaxed_in": "r²SCAN", "starting_structure": "a guess, made by putting other elements into another crystal's structure, and relaxing or resizing it with learned potentials"}, "values": {"band_gap_eV": 0.34, "gap_type": "direct", "valence_top_at": "Γ", "conduction_bottom_at": "Γ", "least_direct_gap_eV": 0.34, "band_gap_with_spin_orbit_eV": 0.36, "least_direct_gap_with_spin_orbit_eV": 0.36}, "ground_state": {"method": "r²SCAN", "program": "dft", "energy_above_hull_meV_per_atom": 12, "band_gap_eV": 0.0, "band_gap_with_spin_orbit_eV": 0.0, "magnetic_order": "none"}, "notes_on_the_results": {"notes": ["In so narrow a gap the coupling may have inverted the bands, which this calculation doesn't check.", "The remaining notes are on the crystal's structure and ground state.", "The ground state's bands, in r²SCAN, touch or overlap only slightly, and that functional can close a real gap."]}, "run_times": {"this_property": ["HSE06 single point with band energies, 9 runs (16 atoms): from 28 s (16 k-points, bands at 5 k-points) to 88 s (60 k-points, bands at 5 k-points) on 16 vCPUs (Intel Xeon), summing to 9.3 min.", "HSE06+SOC single point with band energies, 3 runs (16 atoms, 32 k-points): from 8.0 min (bands at 2 k-points) to 9.3 min (bands at 5 k-points) on 32 vCPUs (Intel Xeon), summing to 25 min.", "Together these used 16 vCPU-hours."]}}